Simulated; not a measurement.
{"formula": "LiBaAsF6", "space_group": "P312", "property": "relaxed structure and formation energy", "method": {"name": "r²SCAN", "program": "dft", "known_error": "On oxides and halides in our tests, it missed measured formation enthalpies by 0.07 eV per atom and volumes by 1% on average. Its competing phases and elements may have used any of our builds. Put on one zero, their energies agreed within 0.13 meV per atom in nine of ten, but about one magnetic run in fifty ended in another state."}, "notes": ["A learned potential took the relaxation's first steps, and DFT finished it. No distortion of lower symmetry was looked for, except any that an order of spins or orbitals brings, so the crystal may be unstable against one.", "The hull is built from a list of measured and predicted phases of these elements, in the same method. Most of those were relaxed by a learned potential and then loosely by DFT, which in a few left the potential's cell as it was.", "The formation energy is relative to bcc Li, bcc Ba, black As (not its usual form) and F₂ molecules.", "Our list of phases has no other structure of this formula, so none was compared.", "The gap of a halide in r²SCAN is typically 25 to 35% too narrow, by our tests."], "values": {"formation_energy_eV_per_atom": -2.986, "energy_above_hull_meV_per_atom": 132, "cohesive_energy_eV_per_atom": 4.29, "band_gap_eV": 4.83, "gap_is_direct": false, "least_direct_gap_eV": 4.95, "density_g_per_cm3": 3.91, "volume_Å3_per_atom": 15.71, "magnetic_order": "none", "dimensions_of_bonding": 3, "is_polar": false, "nearest_neighbours_Å": {"Li–F": 2.04, "As–F": 2.05, "Ba–F": 2.62}, "neighbours": {"Li": "6 F at 2.04 Å [LiF₆ octahedron, angles 82 to 98°]", "Ba": "6 F at 2.62 Å [BaF₆ octahedron, angles 84 to 96°]", "As": "6 F at 2.05 Å [AsF₆ octahedron, angles 81 to 98°]", "F": "1 Li at 2.04 Å, 1 As at 2.05 Å and 1 Ba at 2.62 Å"}, "lowest_mixture_of_other_formulas": [{"formula": "LiBaF3", "space_group": "Pm-3m", "share_of_atoms": 0.556, "formation_energy_eV_per_atom": -3.796, "structure_is_from": "the Materials Project"}, {"formula": "AsF3", "space_group": "Pna2_1", "share_of_atoms": 0.444, "formation_energy_eV_per_atom": -2.271, "structure_is_from": "the Materials Project"}], "energy_above_that_mixture_meV_per_atom": 132}, "structure": {"cell": {"a": 5.388, "c": 5.624}, "sites": [["Li", "1a", 0, 0, 0], ["Ba", "1d", "1/3", "2/3", 0.5], ["As", "1e", "2/3", "1/3", 0], ["F", "6l", 0.3319, 0.0432, 0.7938]], "relaxed_in": "r²SCAN", "before_relaxation": {"source": "a calculated one from the Alexandria database", "space_group": "P312", "cell": {"a": 5.489, "c": 5.66}, "sites": [["Li", "1a", 0, 0, 0], ["Ba", "1d", "1/3", "2/3", 0.5], ["As", "1e", "2/3", "1/3", 0], ["F", "6l", 0.3357, 0.0441, 0.7934]]}}, "notes_on_the_results": {"notes": ["Through its 6 F, Li shares edges with 3 As, and corners with 6 Ba. Through its 6 F, Ba shares corners with 6 Li and 6 As. Through its 6 F, As shares edges with 3 Li, and corners with 6 Ba.", "No moments survive from a start with parallel spins.", "The band gap is indirect, from a point near k = (0.33, 0.33, 0.3) to A. The least direct gap lies at A. Here k is in the reciprocal axes of the conventional cell."]}, "run_times": {"relaxation_and_ground_state": ["The learned potential PET-MAD, first guess at the structure, which DFT may not use (9 atoms): 11 s on 4 vCPUs (AMD EPYC).", "r²SCAN single point, 2 runs (9 atoms): 5 s (81 k-points, spin-polarised) and 6 s (7×7×7 k-mesh) on 4 vCPUs (AMD EPYC).", "r²SCAN relaxation (9 atoms, 81 k-points, 5 steps): 6 s on 4 vCPUs (AMD EPYC).", "r²SCAN single point with band energies, 3 runs (9 atoms, 81 k-points): from 4 s (bands at 15 k-points) to 7 s (bands at 67 k-points) on 4 vCPUs (AMD EPYC), summing to 16 s.", "Together these used 2.9 vCPU-minutes."]}}